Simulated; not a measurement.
{"formula": "YSi3", "space_group": "I4/mmm", "property": "surface energy and work function", "of": {"face": "(0 0 1)", "termination": "half a plane of Y, with Y at 0.86 Å beneath it as cut"}, "method": {"name": "r²SCAN on a slab", "program": "dft", "known_error": "In our r²SCAN tests, work functions were 0.2 eV too low on average and up to 0.7 (37 faces of 16 crystals), and five elements' mean surface energies within 21% of measurement; compounds' are untested."}, "notes": ["The surface stress is rough: in our test on one face of a metal, it went from 0.8 to 1.9 N/m with the mesh and the thickness.", "The cut leaves half of one plane on each side, and a face that ends in a whole plane can have very different values.", "The cut breaks 38.4 Y–Si (2.98 to 3.05 Å) bonds per nm², for the two new faces together.", "The slab is bare and stoichiometric. A learned potential (PET-OMat) chose its cut and starting positions, from which r²SCAN relaxed it. A reconstruction may have been missed, and no other thickness was tried.", "The remaining notes are on the crystal's structure and ground state.", "A real form can lie above another if it is made at high pressure or temperature. DFT can also misrank two forms, as r²SCAN puts rutile above anatase, and hcp Co above bcc."], "caution": "The crystal's structure or ground state is in some doubt; see the notes after the results.", "values": {"surface_energy_J_per_m2": 1.13, "work_function_eV": 2.72, "tensile_surface_stress_averaged_over_directions_N_per_m": 1.4, "outer_atoms_move_out_from_slab_middle_A": {"Y": -0.29}}, "structure": {"cell": {"a": 7.213, "c": 10.865}, "sites": [["Y", "4d", 0, 0.5, 0.25], ["Y", "4e", 0, 0, 0.1707], ["Si", "8i", 0.3287, 0, 0], ["Si", "16m", 0.187, 0.187, 0.3896]], "relaxed_in": "r²SCAN", "starting_structure": "a calculated one from the Materials Project", "slab": {"atoms": 32, "thickness_A": 10.9, "surface_cell": {"a": 7.21, "b": 7.21, "gamma": 90.0}}}, "ground_state": {"method": "r²SCAN", "program": "dft", "energy_above_hull_meV_per_atom": 161, "magnetic_order": "none"}, "notes_on_the_results": {"notes": ["Another cut of this face gives 1.18 J/m², as the mean of its two sides.", "The remaining notes are on the crystal's structure and ground state.", "Another structure of this formula, one built by analogy with a form of YGe₃, in space group Cmcm, lies 19 meV per atom below the crystal."]}, "run_times": {"this_property": ["The learned potential PET-OMat, first guess at the structure, which DFT may not use (16 atoms): 7 s on 4 vCPUs (Intel Xeon).", "The learned potential PET-OMat, screening and relaxations of candidate slabs, 4 runs (at most 112 atoms): from 54 s (1 face) to 2.6 min (12 faces) on 16 vCPUs, summing to 6.3 min.", "r²SCAN relaxation in a fixed cell, 6 runs (cell with vacuum): from 17 s (32 atoms, 25 k-points, 5 steps) to 47 s (64 atoms, 15 k-points, 6 steps) on 16 vCPUs (AMD EPYC), summing to 2.5 min.", "r²SCAN single point, 10 runs: from 17 s (16 atoms, 768 k-points) to 65 s (32 atoms, 440 k-points) on 16 vCPUs (AMD EPYC), summing to 4.9 min.", "Together these used 3.7 vCPU-hours.", "These runs were for 6 cuts of its faces together."]}}